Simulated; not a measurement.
{"formula": "Zn2TiO4", "space_group": "P4_322", "property": "barrier to an ion's migration", "of": {"ion": "Zn", "charge": 2, "mechanism": "interstitial", "path": "the easiest that leads in all three directions"}, "method": {"name": "r²SCAN in a supercell, on paths from nudged elastic bands in the learned potential PET-MAD", "program": "The DFT code, with UPET 0.3.1 and ASE 3.30 for the paths", "known_error": "For insulators' own interstitials we have compared only four barriers with measurements, and plain r²SCAN was 0.2 to 0.4 eV too low for F in three fluorites, and 0.06 for Ag in AgBr."}, "notes": ["The barrier is the least energy, above the lowest form of one isolated interstitial, at which the hops that were found join into one network in three directions. The energy to make the interstitial, its binding to other defects, and zero-point motion are left out.", "The supercell has 56 atoms and repeats every 8.5 Å, with the crystal's lattice held. The interstitial is made by adding Zn²⁺, against a uniform background charge, so no polaron goes with it.", "The potential's own figures, the hops' lengths and the size corrections come from structures that the learned potential PET-MAD relaxed and DFT didn't. The potential was trained on r²SCAN, and has no notion of charge.", "Each energy has its own size correction, for the strain between the defect and its periodic copies, which the potential finds in a cell of 280 atoms.", "The limiting hop is that of DFT's path, and needn't be the one that sets the potential's own barrier.", "An element's sites are numbered in the order in which the structure lists them.", "The search follows a limited number of forms and hops, and can miss a lower path.", "Fixed settings of the search for hops, unless a run says otherwise: BFGS relaxes the defect's forms to 0.015 eV/Å or for 150 steps, whichever comes first. Each hop is first relaxed halfway along, in up to 5 of the roomiest ways past the atoms in between. Only hops that may bear on a barrier, and a few more, get a band, by one of those ways. Another way gets one only if its middle lies below that band's top, so a lower way can be missed. A band starts with 5 to 9 images between its ends, and has springs of 1 eV/Å² and the improved tangent. FIRE moves it to 0.3 eV/Å or for 25 steps, and then, with its top image climbing and looser limits for the others, to 0.04 eV/Å or for 80 steps. A band that passes a resting place is split there. A top image that hasn't settled is then moved on its own, by BFGS. A hop is given up if its ends relax to other places, if over 0.12 eV/Å is left on its top image, or if an atom jumps over 2.2 Å between images. In a larger cell BFGS relaxes each form and saddle to 0.01 eV/Å or for 110 steps, with a saddle kept from moving along its band. Any band still running 120 minutes into the search is stopped, and so is any relaxation at 180 minutes.", "Fixed settings of DFT's correction of a hop: it takes up to 10 quasi-Newton steps, which start from the potential's force constants and move no atom over 0.2 Å. They end once the next is predicted to change the energy by under 0.02 eV, or 0.06 after the last that is allowed, and that change is added. A saddle whose first forces reach 0.15 eV/Å (rms) is also tested by a step off it, if any step is left.", "The remaining notes are on the crystal's structure and ground state.", "The gap in r²SCAN is typically 20 to 30% too narrow, by our tests."], "values": {"barrier_in_all_three_directions_eV": 0.29, "hops_calculated_in_DFT": [{"between": "form B and form B", "atoms_move_by_Å": [1.38, 1.38, 0.86], "saddle_above_the_lowest_form_eV": 0.22}, {"between": "form B and form B", "atoms_move_by_Å": [1.39, 1.39, 1.05], "saddle_above_the_lowest_form_eV": 0.24}, {"between": "form B and form E", "atoms_move_in_step": false, "atoms_move_by_Å": [1.64, 1.39], "saddle_above_the_lowest_form_eV": 0.29}, {"between": "form B and form D", "atoms_move_by_Å": [1.44, 1.39, 0.98], "saddle_above_the_lowest_form_eV": 0.29}, {"between": "form B and form D", "atoms_move_by_Å": [1.38, 1.38, 0.86], "saddle_above_the_lowest_form_eV": 0.32}], "energy_above_the_lowest_form_eV": {"form A": 0.0, "form B": 0.04, "form D": 0.1, "form E": 0.18}, "neighbours_of_the_ion_that_moves_farthest": {"at_the_limiting_saddle": "3 O at 1.82 to 2.00 Å and 4 Zn at 2.60 to 2.71 Å", "nearest_other_atom_there": "O at 2.66 Å", "nearest_O_there_had_they_not_moved": "1.72 to 2.10 Å"}, "size_correction_in_the_barrier_eV": 0.08, "by_the_learned_potential_alone": {"barrier_in_all_three_directions_eV": 0.38, "energies_along_the_limiting_hop_without_size_correction_eV": [0.03, 0.17, 0.33, 0.28, 0.24, 0.23, 0.15], "limiting_hop_bows_by_Å": 0.2}}, "structure": {"cell": {"a": 5.999, "c": 8.38}, "sites": [["Zn", "4a", 0, 0.2432, 0], ["Zn", "4c", 0.2534, 0.2534, 0.625], ["Ti", "4b", 0.5, 0.2376, 0], ["O", "8d", 0.0244, 0.2646, 0.2503], ["O", "8d", 0.265, 0.4844, 0.0168]], "relaxed_in": "r²SCAN", "starting_structure": "a measured one from the Crystallography Open Database"}, "ground_state": {"method": "r²SCAN", "program": "dft", "energy_above_hull_meV_per_atom": 13, "magnetic_order": "none"}, "notes_on_the_results": {"notes": ["As the potential relaxes it, without DFT, the interstitial can rest in several forms. Form A is a pair of Zn atoms 2.44 Å apart, in place of one on a site of Zn2. Form B, which is 0.07 eV higher, is a pair of Zn atoms 2.46 Å apart, in place of one on a site of Zn2. Form C, which is 0.18 eV higher, is a pair of Zn atoms 2.47 Å apart, in place of one on a site of Zn2. Form D, which is 0.12 eV higher, is a pair of Zn atoms 2.45 Å apart, in place of one on a site of Zn2. Form E, which is 0.23 eV higher, is at (0.01, 0.01, 0.62), with 4 O at 1.91 to 1.95 Å and 3 Zn at 2.46 Å. Form F is 0.43 eV higher.", "On the potential's interstitial and saddle, r²SCAN found forces of 0.18 eV/Å (rms). Relaxing them in r²SCAN moved atoms by up to 0.07 Å. That took 1 step for the interstitial and 1 step for the saddle.", "Of 48 candidate hops, the potential has a finished band for 19. With no correction for the cell's size, it has the limiting hop's top at 0.33 eV. The lowest hops that this calculation left to the potential are one from form D to form E, in which 2 atoms move, but not in step, by 1.64 and 1.44 Å, with its top at 0.32 eV; one from form A to form A, in which 3 atoms move together, by 1.38, 1.37 and 1.08 Å, at 0.33 eV; one from form A to form D, in which 3 atoms move together, by 1.44, 1.37 and 0.99 Å, at 0.36 eV. Those with no finished band include one from form C to form F, in which 2 atoms move, by 1.38 and 1.34 Å, whose roughly relaxed middle lies at 0.49 eV (though its saddle is probably over 0.66).", "The easiest path, which crosses the crystal along c, takes 0.24 eV, by a calculation that rests partly on structures which only the potential relaxed.", "In the supercell the potential has 0.33 eV for the saddle that limits its own easiest path, and on the same structures, with no atom moved, a second potential, PET-OMat, has 0.37 eV."]}, "run_times": {"this_property": ["The learned potential PET-MAD, relaxations and nudged elastic bands for an interstitial's hops, then single points of the smaller cell in PET-OMat (57 atoms, at least 19 paths, minima and saddles relaxed again with 281 atoms): 14 min on 16 vCPUs (Intel Xeon).", "The learned potential PET-MAD, finite-difference Hessian to precondition DFT's steps, 9 runs (57 atoms): 33 to 61 s each on 4 vCPUs, summing to 6.3 min.", "r²SCAN single point, 23 runs (57 atoms, 1 k-point, charged cell): 9 to 24 s each on 4 vCPUs, summing to 5.4 min.", "Together these used 4.4 vCPU-hours."]}}